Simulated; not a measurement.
{"material": "amorphous Sc₀.₈Ba₀.₂O₁.₄ on 4H-SiC", "family": "amorphous insulators on GaN and silicon carbide", "design": {"channel": "4H-SiC", "host": "Sc", "guest": "Ba", "share": 0.2, "nitrogen": 0}, "what": "one periodic stack of amorphous Sc₀.₈Ba₀.₂O₁.₄ and 4H-SiC(0001), with two interfaces", "formula": "Ba8Sc32C120H24O68Si120", "method": "Quenched from the melt with the learned potential PET-MAD, and partly relaxed in r²SCAN with the channel's inner planes held. The barriers use this stack's line-up, HSE06 edges for the channel, and dielectric-dependent PBE0 edges for the vibrating glass. The channel is two mirrored halves, whose backs are capped with hydrogen and face each other across a gap.", "check_against_measurements": {"summary": "Barriers for holes were compared with 18 photoemission values from three groups, mostly of simple oxides on GaN. A change of insulator within one group's values was 0.63 eV off, against 1.03 eV for predicting no change, but among the metal oxides alone it was hardly better than predicting no change. Barriers for electrons failed the same check (1.6 eV off, no better than no change), and oxynitrides, the interface's own dipole and the other properties are unchecked.", "properties": {"barrier for holes": {"bar": "missed, with an error in a change of 0.63 eV, where 0.5 was allowed and predicting no change gives 1.03", "least_change_taken_as_resolved": "0.65 eV"}}, "failed": {"barrier for electrons": "an error in a change of 1.63 eV, against a bar of 0.50 and 1.60 for predicting no change"}}, "known_limit": "Against 12 measured cases on GaN and SiC, ten of this method's conduction edges were within about 0.8 eV, as often high as low. MgO's was about 3 eV too low, and that of an oxide of Al and Ti 1.5 eV too high. So a change in the barrier for electrons between insulators was no better than predicting none.", "caveats": ["By our own rule, a cell is partly crystallised if its cations' strongest Bragg peak is over half a perfect crystal's. Glassy ones have 0.15 to 0.4 of it, and some lie between.", "The hybrid's gaps of these glasses can miss those of real films by about 2 eV either way. Silica's is 9.9 eV against a measured 8.9 (Afanas'ev and Stesmans, 2000), and MgO's barriers on GaN are 2.3 eV for holes and 0.1 for electrons, against a measured 1.2 and 2.8 (Supardan and colleagues, 2019)."], "quench_ps": 13.8, "partly_crystallised": false, "strongest_bragg_peak_of_the_cations": 0.252, "barriers_ev": {"electrons": -0.049, "holes": 2.519}, "r2scan_gap_at_one_k_point_ev": 2.23, "largest_force_left_ev_angstrom": 0.032, "structure_from_learned_potential": {"lattice_angstrom": [[9.228, 5.328, 0.0], [-9.228, 5.328, 0.0], [0.0, 0.0, 46.197]], "sites_fractional": [["Si", 0.002, 0.5043, 0.5953], ["Si", 0.1652, 0.8365, 0.595], ["Si", 0.003, 0.0053, 0.5942], ["Si", 0.1687, 0.3366, 0.5926], ["Si", 0.3329, 0.6692, 0.5931], ["Si", 0.3314, 0.1675, 0.5916], ["Si", 0.5018, 0.501, 0.5926], ["Si", 0.6674, 0.8306, 0.5929], ["Si", 0.4997, 0.0016, 0.5934], ["Si", 0.6665, 0.3337, 0.5947], ["Si", 0.8372, 0.6721, 0.5936], ["Si", 0.836, 0.1696, 0.5929], ["C", 0.1668, 0.6705, 0.5804], ["C", 0.3335, 0.0005, 0.58], ["C", 0.1666, 0.1694, 0.5791], ["C", 0.335, 0.503, 0.5794], ["C", 0.501, 0.8356, 0.58], ["C", 0.501, 0.3336, 0.5796], ["C", 0.6682, 0.6665, 0.5793], ["C", 0.8346, 0.0011, 0.5801], ["C", 0.6672, 0.1681, 0.5802], ["C", 0.8332, 0.5011, 0.581], ["C", 0.0021, 0.8385, 0.5798], ["C", 0.0016, 0.3367, 0.5801], ["Si", 0.1662, 0.6673, 0.5393], ["Si", 0.3331, 0.9994, 0.5389], ["Si", 0.1661, 0.1668, 0.5385], ["Si", 0.3335, 0.5006, 0.5386], ["Si", 0.5, 0.8339, 0.5389], ["Si", 0.5006, 0.3335, 0.5387], ["Si", 0.6671, 0.6666, 0.5386], ["Si", 0.8338, 0.0001, 0.539], ["Si", 0.6667, 0.167, 0.539], ["Si", 0.8332, 0.5, 0.5395], ["Si", 0.0004, 0.8343, 0.5391], ["Si", 0.0002, 0.3341, 0.539], ["C", 0.1667, 0.5, 0.5252], ["C", 0.3333, 0.8333, 0.5252], ["C", 0.1667, 1.0, 0.5252], ["C", 0.3333, 0.3333, 0.5252], ["C", 0.5, 0.6667, 0.5252], ["C", 0.5, 0.1667, 0.5252], ["C", 0.6667, 0.5, 0.5252], ["C", 0.8333, 0.8333, 0.5252], ["C", 0.6667, 1.0, 0.5252], ["C", 0.8333, 0.3333, 0.5252], ["C", 0.0, 0.6667, 0.5252], ["C", 0.0, 0.1667, 0.5252], ["Si", 0.1667, 0.5, 0.4842], ["Si", 0.3333, 0.8333, 0.4842], ["Si", 0.1667, 1.0, 0.4842], ["Si", 0.3333, 0.3333, 0.4842], ["Si", 0.5, 0.6667, 0.4842], ["Si", 0.5, 0.1667, 0.4842], ["Si", 0.6667, 0.5, 0.4842], ["Si", 0.8333, 0.8333, 0.4842], ["Si", 0.6667, 1.0, 0.4842], ["Si", 0.8333, 0.3333, 0.4842], ["Si", 0.0, 0.6667, 0.4842], ["Si", 0.0, 0.1667, 0.4842], ["C", 0.1667, 0.6667, 0.4705], ["C", 0.3333, 0.0, 0.4705], ["C", 0.1667, 0.1667, 0.4705], ["C", 0.3333, 0.5, 0.4705], ["C", 0.5, 0.8333, 0.4705], ["C", 0.5, 0.3333, 0.4705], ["C", 0.6667, 0.6667, 0.4705], ["C", 0.8333, 0.0, 0.4705], ["C", 0.6667, 0.1667, 0.4705], ["C", 0.8333, 0.5, 0.4705], ["C", 0.0, 0.8333, 0.4705], ["C", 0.0, 0.3333, 0.4705], ["Si", 0.1667, 0.6667, 0.4297], ["Si", 0.3333, 0.0, 0.4297], ["Si", 0.1667, 0.1667, 0.4297], ["Si", 0.3333, 0.5, 0.4297], ["Si", 0.5, 0.8333, 0.4297], ["Si", 0.5, 0.3333, 0.4297], ["Si", 0.6667, 0.6667, 0.4297], ["Si", 0.8333, 0.0, 0.4297], ["Si", 0.6667, 0.1667, 0.4297], ["Si", 0.8333, 0.5, 0.4297], ["Si", 0.0, 0.8333, 0.4297], ["Si", 0.0, 0.3333, 0.4297], ["C", 1.0, 0.5, 0.4162], ["C", 0.1667, 0.8333, 0.4162], ["C", 0.0, 0.0, 0.4162], ["C", 0.1667, 0.3333, 0.4162], ["C", 0.3333, 0.6667, 0.4162], ["C", 0.3333, 0.1667, 0.4162], ["C", 0.5, 0.5, 0.4162], ["C", 0.6667, 0.8333, 0.4162], ["C", 0.5, 1.0, 0.4162], ["C", 0.6667, 0.3333, 0.4162], ["C", 0.8333, 0.6667, 0.4162], ["C", 0.8333, 0.1667, 0.4162], ["Si", 1.0, 0.5, 0.3752], ["Si", 0.1667, 0.8333, 0.3752], ["Si", 0.0, 0.0, 0.3752], ["Si", 0.1667, 0.3333, 0.3752], ["Si", 0.3333, 0.6667, 0.3752], ["Si", 0.3333, 0.1667, 0.3752], ["Si", 0.5, 0.5, 0.3752], ["Si", 0.6667, 0.8333, 0.3752], ["Si", 0.5, 1.0, 0.3752], ["Si", 0.6667, 0.3333, 0.3752], ["Si", 0.8333, 0.6667, 0.3752], ["Si", 0.8333, 0.1667, 0.3752], ["C", 0.1667, 0.6667, 0.3615], ["C", 0.3333, 0.0, 0.3615], ["C", 0.1667, 0.1667, 0.3615], ["C", 0.3333, 0.5, 0.3615], ["C", 0.5, 0.8333, 0.3615], ["C", 0.5, 0.3333, 0.3615], ["C", 0.6667, 0.6667, 0.3615], ["C", 0.8333, 0.0, 0.3615], ["C", 0.6667, 0.1667, 0.3615], ["C", 0.8333, 0.5, 0.3615], ["C", 0.0, 0.8333, 0.3615], ["C", 0.0, 0.3333, 0.3615], ["H", 0.1667, 0.6667, 0.3384], ["H", 0.3333, 0.0, 0.3384], ["H", 0.1667, 0.1667, 0.3384], ["H", 0.3333, 0.5, 0.3384], ["H", 0.5, 0.8333, 0.3384], ["H", 0.5, 0.3333, 0.3384], ["H", 0.6667, 0.6667, 0.3384], ["H", 0.8333, 0.0, 0.3384], ["H", 0.6667, 0.1667, 0.3384], ["H", 0.8333, 0.5, 0.3384], ["H", 0.0, 0.8333, 0.3384], ["H", 0.0, 0.3333, 0.3384], ["Si", 0.9996, 0.5032, 0.0007], ["Si", 0.1645, 0.8347, 0.9998], ["Si", 0.9969, 0.0022, 0.9982], ["Si", 0.171, 0.3369, 0.9997], ["Si", 0.331, 0.6685, 0.0013], ["Si", 0.3354, 0.1704, 0.9995], ["Si", 0.4984, 0.5054, 0.0013], ["Si", 0.665, 0.8348, 0.9994], ["Si", 0.4965, 0.0015, 0.9995], ["Si", 0.6645, 0.3385, 0.0002], ["Si", 0.8296, 0.668, 0.9998], ["Si", 0.8305, 0.1671, 0.0009], ["C", 0.1647, 0.6686, 0.0143], ["C", 0.3315, 0.0011, 0.0135], ["C", 0.1656, 0.1678, 0.0127], ["C", 0.3316, 0.5024, 0.0145], ["C", 0.499, 0.836, 0.0134], ["C", 0.4998, 0.3379, 0.0141], ["C", 0.6662, 0.67, 0.014], ["C", 0.8318, 0.0018, 0.0136], ["C", 0.6643, 0.1694, 0.0129], ["C", 0.8326, 0.5023, 0.0137], ["C", 0.9976, 0.8356, 0.0126], ["C", 0.0002, 0.3346, 0.0128], ["Si", 0.1663, 0.6671, 0.0548], ["Si", 0.3329, 1.0, 0.0543], ["Si", 0.1663, 0.1666, 0.0539], ["Si", 0.3329, 0.5, 0.0549], ["Si", 0.5, 0.834, 0.0544], ["Si", 0.5, 0.334, 0.0546], ["Si", 0.6669, 0.6675, 0.0546], ["Si", 0.8333, 0.0002, 0.0543], ["Si", 0.6659, 0.1669, 0.0543], ["Si", 0.8331, 0.5005, 0.0546], ["Si", 0.9996, 0.8341, 0.0539], ["Si", 0.0003, 0.3334, 0.0543], ["C", 0.1667, 0.5, 0.068], ["C", 0.3333, 0.8333, 0.068], ["C", 0.1667, 1.0, 0.068], ["C", 0.3333, 0.3333, 0.068], ["C", 0.5, 0.6667, 0.068], ["C", 0.5, 0.1667, 0.068], ["C", 0.6667, 0.5, 0.068], ["C", 0.8333, 0.8333, 0.068], ["C", 0.6667, 1.0, 0.068], ["C", 0.8333, 0.3333, 0.068], ["C", 0.0, 0.6667, 0.068], ["C", 0.0, 0.1667, 0.068], ["Si", 0.1667, 0.5, 0.109], ["Si", 0.3333, 0.8333, 0.109], ["Si", 0.1667, 1.0, 0.109], ["Si", 0.3333, 0.3333, 0.109], ["Si", 0.5, 0.6667, 0.109], ["Si", 0.5, 0.1667, 0.109], ["Si", 0.6667, 0.5, 0.109], ["Si", 0.8333, 0.8333, 0.109], ["Si", 0.6667, 1.0, 0.109], ["Si", 0.8333, 0.3333, 0.109], ["Si", 0.0, 0.6667, 0.109], ["Si", 0.0, 0.1667, 0.109], ["C", 0.1667, 0.6667, 0.1227], ["C", 0.3333, 0.0, 0.1227], ["C", 0.1667, 0.1667, 0.1227], ["C", 0.3333, 0.5, 0.1227], ["C", 0.5, 0.8333, 0.1227], ["C", 0.5, 0.3333, 0.1227], ["C", 0.6667, 0.6667, 0.1227], ["C", 0.8333, 0.0, 0.1227], ["C", 0.6667, 0.1667, 0.1227], ["C", 0.8333, 0.5, 0.1227], ["C", 0.0, 0.8333, 0.1227], ["C", 0.0, 0.3333, 0.1227], ["Si", 0.1667, 0.6667, 0.1635], ["Si", 0.3333, 0.0, 0.1635], ["Si", 0.1667, 0.1667, 0.1635], ["Si", 0.3333, 0.5, 0.1635], ["Si", 0.5, 0.8333, 0.1635], ["Si", 0.5, 0.3333, 0.1635], ["Si", 0.6667, 0.6667, 0.1635], ["Si", 0.8333, 0.0, 0.1635], ["Si", 0.6667, 0.1667, 0.1635], ["Si", 0.8333, 0.5, 0.1635], ["Si", 0.0, 0.8333, 0.1635], ["Si", 0.0, 0.3333, 0.1635], ["C", 1.0, 0.5, 0.177], ["C", 0.1667, 0.8333, 0.177], ["C", 0.0, 0.0, 0.177], ["C", 0.1667, 0.3333, 0.177], ["C", 0.3333, 0.6667, 0.177], ["C", 0.3333, 0.1667, 0.177], ["C", 0.5, 0.5, 0.177], ["C", 0.6667, 0.8333, 0.177], ["C", 0.5, 1.0, 0.177], ["C", 0.6667, 0.3333, 0.177], ["C", 0.8333, 0.6667, 0.177], ["C", 0.8333, 0.1667, 0.177], ["Si", 1.0, 0.5, 0.218], ["Si", 0.1667, 0.8333, 0.218], ["Si", 0.0, 0.0, 0.218], ["Si", 0.1667, 0.3333, 0.218], ["Si", 0.3333, 0.6667, 0.218], ["Si", 0.3333, 0.1667, 0.218], ["Si", 0.5, 0.5, 0.218], ["Si", 0.6667, 0.8333, 0.218], ["Si", 0.5, 1.0, 0.218], ["Si", 0.6667, 0.3333, 0.218], ["Si", 0.8333, 0.6667, 0.218], ["Si", 0.8333, 0.1667, 0.218], ["C", 0.1667, 0.6667, 0.2317], ["C", 0.3333, 0.0, 0.2317], ["C", 0.1667, 0.1667, 0.2317], ["C", 0.3333, 0.5, 0.2317], ["C", 0.5, 0.8333, 0.2317], ["C", 0.5, 0.3333, 0.2317], ["C", 0.6667, 0.6667, 0.2317], ["C", 0.8333, 0.0, 0.2317], ["C", 0.6667, 0.1667, 0.2317], ["C", 0.8333, 0.5, 0.2317], ["C", 0.0, 0.8333, 0.2317], ["C", 0.0, 0.3333, 0.2317], ["H", 0.1667, 0.6667, 0.2548], ["H", 0.3333, 0.0, 0.2548], ["H", 0.1667, 0.1667, 0.2548], ["H", 0.3333, 0.5, 0.2548], ["H", 0.5, 0.8333, 0.2548], ["H", 0.5, 0.3333, 0.2548], ["H", 0.6667, 0.6667, 0.2548], ["H", 0.8333, 0.0, 0.2548], ["H", 0.6667, 0.1667, 0.2548], ["H", 0.8333, 0.5, 0.2548], ["H", 0.0, 0.8333, 0.2548], ["H", 0.0, 0.3333, 0.2548], ["O", 0.0239, 0.4938, 0.8615], ["Sc", 0.1932, 0.1946, 0.6568], ["O", 0.8659, 0.8219, 0.799], ["Sc", 0.9707, 0.642, 0.938], ["O", 0.3241, 0.1631, 0.6273], ["O", 0.7932, 0.5608, 0.9098], ["O", 0.1941, 0.8864, 0.8153], ["Sc", 0.5749, 0.9293, 0.7757], ["O", 0.5028, 0.0069, 0.6303], ["Sc", 0.5933, 0.3131, 0.8107], ["O", 0.829, 0.7979, 0.6867], ["O", 0.0006, 0.2336, 0.8409], ["O", 0.7281, 0.3022, 0.7197], ["O", 0.3565, 0.9114, 0.8728], ["Sc", 0.993, 0.8466, 0.6561], ["O", 0.6503, 0.0167, 0.914], ["O", 0.8532, 0.6069, 0.7495], ["O", 0.8262, 0.168, 0.9642], ["Sc", 0.3372, 0.611, 0.783], ["Sc", 0.3002, 0.1044, 0.7116], ["O", 0.1826, 0.3519, 0.9638], ["O", 0.157, 0.4448, 0.9082], ["O", 0.1613, 0.8217, 0.9644], ["Ba", 0.9481, 0.3482, 0.669], ["O", 0.6034, 0.459, 0.7828], ["O", 0.3785, 0.1804, 0.8013], ["Ba", 0.9543, 0.3462, 0.7566], ["O", 0.1794, 0.3398, 0.6283], ["Sc", 0.3079, 0.9812, 0.7762], ["Sc", 0.6548, 0.1833, 0.9378], ["O", 0.8479, 0.6898, 0.6286], ["O", 0.1182, 0.1615, 0.7813], ["O", 0.3598, 0.8175, 0.7857], ["O", 0.9848, 0.005, 0.9628], ["O", 0.308, 0.6526, 0.8447], ["O", 0.7836, 0.3244, 0.8016], ["Sc", 0.788, 0.1663, 0.8226], ["Sc", 0.3247, 0.3168, 0.7772], ["Ba", 0.9482, 0.6326, 0.8095], ["O", 0.436, 0.0479, 0.6912], ["O", 0.6611, 0.3439, 0.9643], ["Sc", 0.6654, 0.8048, 0.7075], ["O", 0.4025, 0.2807, 0.679], ["Ba", 0.5178, 0.5785, 0.8573], ["O", 0.4932, 0.0031, 0.9636], ["O", 0.3472, 0.1779, 0.9651], ["O", 0.1453, 0.7379, 0.9134], ["O", 0.5123, 0.0781, 0.7589], ["Sc", 0.626, 0.489, 0.9383], ["Sc", 0.7428, 0.3929, 0.8825], ["O", 0.5669, 0.8833, 0.7343], ["Sc", 0.4766, 0.1724, 0.6527], ["Sc", 0.6754, 0.9902, 0.6471], ["O", 0.1604, 0.8451, 0.6303], ["Sc", 0.3818, 0.4512, 0.7135], ["O", 0.5561, 0.7276, 0.7865], ["O", 0.2109, 0.3754, 0.6834], ["O", 0.6028, 0.5736, 0.7274], ["O", 0.3992, 0.2851, 0.7378], ["Sc", 0.6506, 0.4195, 0.7412], ["O", 0.0196, 0.7114, 0.6876], ["O", 0.832, 0.1652, 0.6287], ["Ba", 0.1515, 0.0855, 0.8332], ["O", 0.9997, 0.5028, 0.9649], ["Sc", 0.9633, 0.7854, 0.7212], ["O", 0.6707, 0.8409, 0.9644], ["Sc", 0.7026, 0.6823, 0.7696], ["O", 0.3278, 0.6685, 0.9659], ["O", 0.7983, 0.0765, 0.7833], ["O", 0.6467, 0.4265, 0.8472], ["Sc", 0.807, 0.9965, 0.9386], ["O", 0.8194, 0.6535, 0.9643], ["Ba", 0.2041, 0.1233, 0.9249], ["O", 0.0056, 0.5062, 0.63], ["O", 0.6652, 0.8262, 0.6282], ["O", 0.759, 0.2218, 0.8635], ["O", 0.2926, 0.4693, 0.7508], ["O", 0.5659, 0.2209, 0.9025], ["Sc", 0.336, 0.8222, 0.9394], ["O", 0.3889, 0.7082, 0.9111], ["Sc", 0.0111, 0.3402, 0.9413], ["Sc", 0.3531, 0.8546, 0.8315], ["O", 0.0185, 0.0208, 0.6301], ["O", 0.3161, 0.4405, 0.8119], ["O", 0.173, 0.9384, 0.7417], ["O", 0.1327, 0.0272, 0.6845], ["O", 0.3337, 0.6663, 0.6287], ["Sc", 0.565, 0.0519, 0.8784], ["O", 0.1148, 0.5246, 0.7936], ["O", 0.4963, 0.5189, 0.9661], ["O", 0.7099, 0.0185, 0.6885], ["O", 0.5009, 0.499, 0.6281], ["O", 0.4709, 0.4711, 0.9104], ["Sc", 0.3571, 0.5212, 0.6505], ["O", 0.9706, 0.1539, 0.9128], ["O", 0.5717, 0.0106, 0.8289], ["O", 0.855, 0.3404, 0.9157], ["Ba", 0.2689, 0.775, 0.6717], ["Sc", 0.9246, 0.992, 0.7744], ["Sc", 0.9593, 0.2896, 0.8818], ["O", 0.6511, 0.3201, 0.6308], ["Sc", 0.3536, 0.5331, 0.9344], ["O", 0.8232, 0.8581, 0.7417], ["Sc", 0.2126, 0.6449, 0.8852], ["Sc", 0.5975, 0.0776, 0.718], ["O", 0.474, 0.6357, 0.6857], ["Sc", 0.1405, 0.4508, 0.8299], ["Ba", 0.6899, 0.5344, 0.6677]]}, "structure_after_r2scan": {"lattice_angstrom": [[9.228, 5.328, 0.0], [-9.228, 5.328, 0.0], [0.0, 0.0, 46.197]], "sites_fractional": [["Si", 0.0017, 0.5017, 0.5952], ["Si", 0.1658, 0.8338, 0.5946], ["Si", 0.0031, 0.0026, 0.5942], ["Si", 0.1689, 0.3341, 0.5929], ["Si", 0.3335, 0.6663, 0.5931], ["Si", 0.3322, 0.1656, 0.5914], ["Si", 0.5024, 0.4988, 0.5925], ["Si", 0.6674, 0.8288, 0.5926], ["Si", 0.4997, 0.9989, 0.593], ["Si", 0.6661, 0.3308, 0.5942], ["Si", 0.8368, 0.6698, 0.5933], ["Si", 0.8352, 0.1668, 0.5931], ["C", 0.1674, 0.6679, 0.5804], ["C", 0.3337, 0.9988, 0.5799], ["C", 0.1669, 0.1673, 0.5792], ["C", 0.3352, 0.5006, 0.5795], ["C", 0.5008, 0.8331, 0.5799], ["C", 0.5011, 0.3318, 0.5795], ["C", 0.6682, 0.6648, 0.5792], ["C", 0.8349, 0.9994, 0.5801], ["C", 0.6674, 0.1659, 0.58], ["C", 0.8331, 0.4992, 0.581], ["C", 0.0022, 0.8361, 0.5798], ["C", 0.0014, 0.3342, 0.5804], ["Si", 0.1664, 0.6669, 0.5393], ["Si", 0.3331, 0.9991, 0.5388], ["Si", 0.1662, 0.1665, 0.5385], ["Si", 0.3334, 0.5001, 0.5387], ["Si", 0.4999, 0.8333, 0.5388], ["Si", 0.5006, 0.3332, 0.5386], ["Si", 0.667, 0.6663, 0.5386], ["Si", 0.834, 0.9998, 0.539], ["Si", 0.6667, 0.1667, 0.5389], ["Si", 0.8331, 0.4996, 0.5395], ["Si", 0.0005, 0.834, 0.539], ["Si", 0.0002, 0.3336, 0.5392], ["C", 0.1667, 0.5, 0.5252], ["C", 0.3333, 0.8333, 0.5252], ["C", 0.1667, 1.0, 0.5252], ["C", 0.3333, 0.3333, 0.5252], ["C", 0.5, 0.6667, 0.5252], ["C", 0.5, 0.1667, 0.5252], ["C", 0.6667, 0.5, 0.5252], ["C", 0.8333, 0.8333, 0.5252], ["C", 0.6667, 1.0, 0.5252], ["C", 0.8333, 0.3333, 0.5252], ["C", 0.0, 0.6667, 0.5252], ["C", 0.0, 0.1667, 0.5252], ["Si", 0.1667, 0.5, 0.4842], ["Si", 0.3333, 0.8333, 0.4842], ["Si", 0.1667, 1.0, 0.4842], ["Si", 0.3333, 0.3333, 0.4842], ["Si", 0.5, 0.6667, 0.4842], ["Si", 0.5, 0.1667, 0.4842], ["Si", 0.6667, 0.5, 0.4842], ["Si", 0.8333, 0.8333, 0.4842], ["Si", 0.6667, 1.0, 0.4842], ["Si", 0.8333, 0.3333, 0.4842], ["Si", 0.0, 0.6667, 0.4842], ["Si", 0.0, 0.1667, 0.4842], ["C", 0.1667, 0.6667, 0.4705], ["C", 0.3333, 0.0, 0.4705], ["C", 0.1667, 0.1667, 0.4705], ["C", 0.3333, 0.5, 0.4705], ["C", 0.5, 0.8333, 0.4705], ["C", 0.5, 0.3333, 0.4705], ["C", 0.6667, 0.6667, 0.4705], ["C", 0.8333, 0.0, 0.4705], ["C", 0.6667, 0.1667, 0.4705], ["C", 0.8333, 0.5, 0.4705], ["C", 0.0, 0.8333, 0.4705], ["C", 0.0, 0.3333, 0.4705], ["Si", 0.1667, 0.6667, 0.4297], ["Si", 0.3333, 0.0, 0.4297], ["Si", 0.1667, 0.1667, 0.4297], ["Si", 0.3333, 0.5, 0.4297], ["Si", 0.5, 0.8333, 0.4297], ["Si", 0.5, 0.3333, 0.4297], ["Si", 0.6667, 0.6667, 0.4297], ["Si", 0.8333, 0.0, 0.4297], ["Si", 0.6667, 0.1667, 0.4297], ["Si", 0.8333, 0.5, 0.4297], ["Si", 0.0, 0.8333, 0.4297], ["Si", 0.0, 0.3333, 0.4297], ["C", 1.0, 0.5, 0.4162], ["C", 0.1667, 0.8333, 0.4162], ["C", 0.0, 0.0, 0.4162], ["C", 0.1667, 0.3333, 0.4162], ["C", 0.3333, 0.6667, 0.4162], ["C", 0.3333, 0.1667, 0.4162], ["C", 0.5, 0.5, 0.4162], ["C", 0.6667, 0.8333, 0.4162], ["C", 0.5, 1.0, 0.4162], ["C", 0.6667, 0.3333, 0.4162], ["C", 0.8333, 0.6667, 0.4162], ["C", 0.8333, 0.1667, 0.4162], ["Si", 1.0, 0.5, 0.3752], ["Si", 0.1667, 0.8333, 0.3752], ["Si", 0.0, 0.0, 0.3752], ["Si", 0.1667, 0.3333, 0.3752], ["Si", 0.3333, 0.6667, 0.3752], ["Si", 0.3333, 0.1667, 0.3752], ["Si", 0.5, 0.5, 0.3752], ["Si", 0.6667, 0.8333, 0.3752], ["Si", 0.5, 1.0, 0.3752], ["Si", 0.6667, 0.3333, 0.3752], ["Si", 0.8333, 0.6667, 0.3752], ["Si", 0.8333, 0.1667, 0.3752], ["C", 0.1667, 0.6667, 0.3615], ["C", 0.3333, 0.0, 0.3615], ["C", 0.1667, 0.1667, 0.3615], ["C", 0.3333, 0.5, 0.3615], ["C", 0.5, 0.8333, 0.3615], ["C", 0.5, 0.3333, 0.3615], ["C", 0.6667, 0.6667, 0.3615], ["C", 0.8333, 0.0, 0.3615], ["C", 0.6667, 0.1667, 0.3615], ["C", 0.8333, 0.5, 0.3615], ["C", 0.0, 0.8333, 0.3615], ["C", 0.0, 0.3333, 0.3615], ["H", 0.1667, 0.6667, 0.3384], ["H", 0.3333, 0.0, 0.3384], ["H", 0.1667, 0.1667, 0.3384], ["H", 0.3333, 0.5, 0.3384], ["H", 0.5, 0.8333, 0.3384], ["H", 0.5, 0.3333, 0.3384], ["H", 0.6667, 0.6667, 0.3384], ["H", 0.8333, 0.0, 0.3384], ["H", 0.6667, 0.1667, 0.3384], ["H", 0.8333, 0.5, 0.3384], ["H", 0.0, 0.8333, 0.3384], ["H", 0.0, 0.3333, 0.3384], ["Si", 0.9995, 0.4996, 0.0005], ["Si", 0.1647, 0.8328, 0.9995], ["Si", 0.9953, 0.9988, 0.9988], ["Si", 0.1716, 0.3343, 0.9998], ["Si", 0.3313, 0.6651, 0.0011], ["Si", 0.3346, 0.168, 0.9991], ["Si", 0.4989, 0.5017, 0.0009], ["Si", 0.6635, 0.8311, 0.9996], ["Si", 0.4959, 0.9988, 0.9992], ["Si", 0.6643, 0.3357, 0.9998], ["Si", 0.83, 0.6656, 0.9997], ["Si", 0.83, 0.1641, 0.0009], ["C", 0.1649, 0.6662, 0.0137], ["C", 0.3313, 0.9992, 0.0132], ["C", 0.1651, 0.1651, 0.0127], ["C", 0.3328, 0.5002, 0.0143], ["C", 0.4982, 0.8335, 0.0133], ["C", 0.4995, 0.3349, 0.0137], ["C", 0.6661, 0.6671, 0.0138], ["C", 0.8304, 0.999, 0.0136], ["C", 0.6641, 0.167, 0.0126], ["C", 0.8327, 0.4998, 0.0133], ["C", 0.9978, 0.833, 0.0126], ["C", 0.0001, 0.3319, 0.0126], ["Si", 0.1663, 0.6668, 0.0545], ["Si", 0.3328, 0.9996, 0.0541], ["Si", 0.1663, 0.1661, 0.0539], ["Si", 0.3332, 0.4998, 0.0548], ["Si", 0.4997, 0.8335, 0.0543], ["Si", 0.5, 0.3336, 0.0544], ["Si", 0.6668, 0.6668, 0.0545], ["Si", 0.8329, 0.9996, 0.0544], ["Si", 0.6657, 0.1665, 0.0542], ["Si", 0.833, 0.5, 0.0544], ["Si", 0.9996, 0.8334, 0.054], ["Si", 0.0002, 0.3329, 0.0543], ["C", 0.1667, 0.5, 0.068], ["C", 0.3333, 0.8333, 0.068], ["C", 0.1667, 1.0, 0.068], ["C", 0.3333, 0.3333, 0.068], ["C", 0.5, 0.6667, 0.068], ["C", 0.5, 0.1667, 0.068], ["C", 0.6667, 0.5, 0.068], ["C", 0.8333, 0.8333, 0.068], ["C", 0.6667, 1.0, 0.068], ["C", 0.8333, 0.3333, 0.068], ["C", 0.0, 0.6667, 0.068], ["C", 0.0, 0.1667, 0.068], ["Si", 0.1667, 0.5, 0.109], ["Si", 0.3333, 0.8333, 0.109], ["Si", 0.1667, 1.0, 0.109], ["Si", 0.3333, 0.3333, 0.109], ["Si", 0.5, 0.6667, 0.109], ["Si", 0.5, 0.1667, 0.109], ["Si", 0.6667, 0.5, 0.109], ["Si", 0.8333, 0.8333, 0.109], ["Si", 0.6667, 1.0, 0.109], ["Si", 0.8333, 0.3333, 0.109], ["Si", 0.0, 0.6667, 0.109], ["Si", 0.0, 0.1667, 0.109], ["C", 0.1667, 0.6667, 0.1227], ["C", 0.3333, 0.0, 0.1227], ["C", 0.1667, 0.1667, 0.1227], ["C", 0.3333, 0.5, 0.1227], ["C", 0.5, 0.8333, 0.1227], ["C", 0.5, 0.3333, 0.1227], ["C", 0.6667, 0.6667, 0.1227], ["C", 0.8333, 0.0, 0.1227], ["C", 0.6667, 0.1667, 0.1227], ["C", 0.8333, 0.5, 0.1227], ["C", 0.0, 0.8333, 0.1227], ["C", 0.0, 0.3333, 0.1227], ["Si", 0.1667, 0.6667, 0.1635], ["Si", 0.3333, 0.0, 0.1635], ["Si", 0.1667, 0.1667, 0.1635], ["Si", 0.3333, 0.5, 0.1635], ["Si", 0.5, 0.8333, 0.1635], ["Si", 0.5, 0.3333, 0.1635], ["Si", 0.6667, 0.6667, 0.1635], ["Si", 0.8333, 0.0, 0.1635], ["Si", 0.6667, 0.1667, 0.1635], ["Si", 0.8333, 0.5, 0.1635], ["Si", 0.0, 0.8333, 0.1635], ["Si", 0.0, 0.3333, 0.1635], ["C", 1.0, 0.5, 0.177], ["C", 0.1667, 0.8333, 0.177], ["C", 0.0, 0.0, 0.177], ["C", 0.1667, 0.3333, 0.177], ["C", 0.3333, 0.6667, 0.177], ["C", 0.3333, 0.1667, 0.177], ["C", 0.5, 0.5, 0.177], ["C", 0.6667, 0.8333, 0.177], ["C", 0.5, 1.0, 0.177], ["C", 0.6667, 0.3333, 0.177], ["C", 0.8333, 0.6667, 0.177], ["C", 0.8333, 0.1667, 0.177], ["Si", 1.0, 0.5, 0.218], ["Si", 0.1667, 0.8333, 0.218], ["Si", 0.0, 0.0, 0.218], ["Si", 0.1667, 0.3333, 0.218], ["Si", 0.3333, 0.6667, 0.218], ["Si", 0.3333, 0.1667, 0.218], ["Si", 0.5, 0.5, 0.218], ["Si", 0.6667, 0.8333, 0.218], ["Si", 0.5, 1.0, 0.218], ["Si", 0.6667, 0.3333, 0.218], ["Si", 0.8333, 0.6667, 0.218], ["Si", 0.8333, 0.1667, 0.218], ["C", 0.1667, 0.6667, 0.2317], ["C", 0.3333, 0.0, 0.2317], ["C", 0.1667, 0.1667, 0.2317], ["C", 0.3333, 0.5, 0.2317], ["C", 0.5, 0.8333, 0.2317], ["C", 0.5, 0.3333, 0.2317], ["C", 0.6667, 0.6667, 0.2317], ["C", 0.8333, 0.0, 0.2317], ["C", 0.6667, 0.1667, 0.2317], ["C", 0.8333, 0.5, 0.2317], ["C", 0.0, 0.8333, 0.2317], ["C", 0.0, 0.3333, 0.2317], ["H", 0.1667, 0.6667, 0.2548], ["H", 0.3333, 0.0, 0.2548], ["H", 0.1667, 0.1667, 0.2548], ["H", 0.3333, 0.5, 0.2548], ["H", 0.5, 0.8333, 0.2548], ["H", 0.5, 0.3333, 0.2548], ["H", 0.6667, 0.6667, 0.2548], ["H", 0.8333, 0.0, 0.2548], ["H", 0.6667, 0.1667, 0.2548], ["H", 0.8333, 0.5, 0.2548], ["H", 0.0, 0.8333, 0.2548], ["H", 0.0, 0.3333, 0.2548], ["O", 0.0171, 0.4703, 0.8619], ["Sc", 0.1956, 0.1874, 0.6567], ["O", 0.8592, 0.7856, 0.8005], ["Sc", 0.9792, 0.6416, 0.9391], ["O", 0.3275, 0.1612, 0.6273], ["O", 0.8101, 0.5583, 0.9098], ["O", 0.1952, 0.8642, 0.813], ["Sc", 0.5822, 0.9083, 0.7775], ["O", 0.5021, 0.0017, 0.6298], ["Sc", 0.608, 0.3001, 0.8115], ["O", 0.8396, 0.7888, 0.6877], ["O", 0.0065, 0.2133, 0.8417], ["O", 0.7358, 0.2794, 0.7201], ["O", 0.3606, 0.9475, 0.8668], ["Sc", 0.9949, 0.8397, 0.6556], ["O", 0.6471, 0.0088, 0.9137], ["O", 0.8578, 0.5819, 0.7501], ["O", 0.8262, 0.1624, 0.964], ["Sc", 0.3408, 0.5873, 0.7831], ["Sc", 0.3051, 0.0873, 0.7113], ["O", 0.1847, 0.3478, 0.9639], ["O", 0.1596, 0.4276, 0.9079], ["O", 0.162, 0.8214, 0.9637], ["Ba", 0.9564, 0.347, 0.6685], ["O", 0.6044, 0.4351, 0.7826], ["O", 0.3964, 0.1617, 0.803], ["Ba", 0.9571, 0.3161, 0.7562], ["O", 0.1808, 0.3359, 0.6287], ["Sc", 0.3125, 0.9612, 0.7754], ["Sc", 0.6578, 0.1803, 0.9376], ["O", 0.847, 0.687, 0.6284], ["O", 0.1367, 0.126, 0.783], ["O", 0.364, 0.7954, 0.7858], ["O", 0.9789, 0.9964, 0.9634], ["O", 0.3052, 0.639, 0.8465], ["O", 0.7874, 0.2968, 0.8003], ["Sc", 0.7961, 0.1418, 0.8226], ["Sc", 0.3357, 0.2944, 0.7785], ["Ba", 0.9548, 0.6081, 0.8094], ["O", 0.4449, 0.0375, 0.6909], ["O", 0.663, 0.3405, 0.9637], ["Sc", 0.6733, 0.7905, 0.7079], ["O", 0.4072, 0.2722, 0.68], ["Ba", 0.5394, 0.5824, 0.8534], ["O", 0.4936, 0.9989, 0.9631], ["O", 0.3446, 0.1741, 0.9645], ["O", 0.1505, 0.7316, 0.9124], ["O", 0.5176, 0.0552, 0.7593], ["Sc", 0.6364, 0.4913, 0.9375], ["Sc", 0.7665, 0.3935, 0.8818], ["O", 0.5804, 0.8663, 0.7359], ["Sc", 0.4774, 0.1639, 0.6523], ["Sc", 0.6729, 0.9836, 0.6474], ["O", 0.1621, 0.8412, 0.63], ["Sc", 0.3901, 0.4306, 0.7132], ["O", 0.559, 0.7031, 0.7875], ["O", 0.2158, 0.3647, 0.684], ["O", 0.6113, 0.5506, 0.727], ["O", 0.4052, 0.2619, 0.7385], ["Sc", 0.6575, 0.3965, 0.7413], ["O", 0.0166, 0.6876, 0.6872], ["O", 0.8284, 0.1593, 0.6289], ["Ba", 0.1878, 0.0636, 0.838], ["O", 0.0006, 0.4959, 0.9643], ["Sc", 0.9671, 0.7618, 0.7217], ["O", 0.6651, 0.8331, 0.9645], ["Sc", 0.705, 0.6578, 0.7698], ["O", 0.3282, 0.6612, 0.9654], ["O", 0.8117, 0.0522, 0.784], ["O", 0.6741, 0.4302, 0.846], ["Sc", 0.802, 0.9877, 0.9392], ["O", 0.8229, 0.6521, 0.9639], ["Ba", 0.1839, 0.076, 0.9273], ["O", 0.0048, 0.504, 0.63], ["O", 0.665, 0.8237, 0.6279], ["O", 0.7608, 0.2068, 0.8621], ["O", 0.3009, 0.445, 0.7515], ["O", 0.5802, 0.225, 0.9016], ["Sc", 0.3411, 0.8144, 0.9393], ["O", 0.3873, 0.7013, 0.9105], ["Sc", 0.0137, 0.3301, 0.9417], ["Sc", 0.3586, 0.8399, 0.8312], ["O", 0.0195, 0.0156, 0.6302], ["O", 0.3254, 0.4246, 0.8132], ["O", 0.1806, 0.9147, 0.74], ["O", 0.1427, 0.0165, 0.6832], ["O", 0.3367, 0.661, 0.6288], ["Sc", 0.568, 0.0524, 0.8781], ["O", 0.1188, 0.495, 0.7941], ["O", 0.4989, 0.5102, 0.9654], ["O", 0.7089, 0.9949, 0.6888], ["O", 0.5022, 0.4945, 0.628], ["O", 0.4938, 0.4906, 0.9087], ["Sc", 0.3605, 0.5158, 0.6509], ["O", 0.9697, 0.1339, 0.9129], ["O", 0.5832, 0.977, 0.8279], ["O", 0.8604, 0.3258, 0.9149], ["Ba", 0.2672, 0.7678, 0.6707], ["Sc", 0.9362, 0.9632, 0.7774], ["Sc", 0.9575, 0.2638, 0.8821], ["O", 0.6489, 0.3134, 0.6304], ["Sc", 0.3606, 0.5257, 0.934], ["O", 0.8339, 0.8369, 0.7434], ["Sc", 0.2024, 0.6156, 0.8865], ["Sc", 0.6015, 0.0561, 0.7187], ["O", 0.483, 0.6213, 0.6864], ["Sc", 0.1477, 0.4293, 0.831], ["Ba", 0.6949, 0.5252, 0.6671]]}, "definitions": "The barrier for holes is the channel's valence edge less the insulator's, and that for electrons is the insulator's conduction edge less the channel's. By our own rule, the glass's valence edge passes over one filled level for every 20 anions, which in oxides usually puts it 0.2 to 0.7 eV under the highest, and with nitrogen can put it further. Its conduction edge passes over up to as many empty levels that are spread over fewer than ten atoms.", "run_times": ["r²SCAN and HSE06 on the channel's crystal (8 atoms): 8 s on 16 vCPUs (Intel Xeon).", "melt, quench and vibrations of the glass with PET-MAD, 6 runs (108 atoms): 1,109 to 1,247 s each on 4 vCPUs (Intel Xeon).", "r²SCAN relaxation of the glass in the DFT code, 6 runs (108 atoms): 198 to 375 s each on 16 vCPUs (AMD EPYC, Intel Xeon).", "levels of the glass in the DFT code, once with HSE06 and twice with dielectric-dependent PBE0, 6 runs (108 atoms): 497 to 1,147 s each on 16 vCPUs (Intel Xeon).", "melt and quench of the insulator on the channel with PET-MAD, 10 runs (276 atoms): 620 to 1,332 s each on 16 vCPUs (AMD EPYC, Intel Xeon).", "r²SCAN relaxation of the stack in the DFT code, 10 runs (372 atoms): 246 to 1,023 s each on 16 vCPUs (AMD EPYC, Intel Xeon)."]}